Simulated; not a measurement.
{"formula": "C6H3N2SBr", "space_group": "P-1", "property": "point defect", "of": {"defect": "S vacancy"}, "method": {"name": "DD-RSH-CAM supercell at one k-point, with the atoms held where r²SCAN+rVV10 left them after a search in PBEsol, and corrected for its size", "program": "VASP 6.6.1, with our DFT code for the band gap and the permittivities, and pydefect 0.10.1 for the correction", "known_error": "Seven anion vacancies' levels were 0.2 eV from measured ones on average."}, "notes": ["Charges from +2 to −2 were calculated, in a supercell of 104 atoms whose images lie 11.3 Å apart. There, at one mean-value k-point, away from Γ, VASP relaxed 15 defect structures with PBEsol, and then, with r²SCAN+rVV10, the best at each charge that the defect held. A relaxation stops, often at its first step in the second functional, once it is predicted to gain under 4 meV more in the first or 8 meV in the second, and that gain is counted. One that runs out of steps may have up to 50 meV left. The size correction (after Kumagai and Oba) uses a static permittivity of 2.6 to 4.1 by axis.", "Only the nearest neighbours are listed, so longer bonds may be left out.", "The remaining notes are on the crystal's structure and ground state.", "In a crystal of molecules, the gap in r²SCAN+rVV10 was typically 35 to 45% narrower than by G₀W₀ in our tests."], "caution": "Some of these results are doubtful; see the notes after them.", "structure": {"cell": {"a": 6.982, "b": 7.142, "c": 7.582, "alpha": 68.84, "beta": 76.25, "gamma": 69.36}, "sites": [["C", "2i", 0.1661, 0.0702, 0.2378], ["C", "2i", 0.1914, 0.2553, 0.0927], ["C", "2i", 0.2012, 0.8892, 0.1953], ["C", "2i", 0.2539, 0.2609, 0.9057], ["C", "2i", 0.2625, 0.8874, 0.0043], ["C", "2i", 0.2908, 0.0762, 0.8589], ["H", "2i", 0.1224, 0.0733, 0.3839], ["H", "2i", 0.1641, 0.3949, 0.1322], ["H", "2i", 0.2769, 0.4016, 0.7961], ["N", "2i", 0.3053, 0.7253, 0.9374], ["N", "2i", 0.3563, 0.0499, 0.6852], ["S", "2i", 0.378, 0.8088, 0.7125], ["Br", "2i", 0.1789, 0.6375, 0.3869]], "relaxed_in": "r²SCAN+rVV10", "starting_structure": "a measured one from the Crystallography Open Database"}, "values": {"host_band_gap_eV": 4.47, "stable_charges": [0], "further_charges_may_be_stable": true, "transition_levels": []}, "ground_state": {"method": "r²SCAN+rVV10", "program": "our DFT code", "energy_above_hull_meV_per_atom": 332, "magnetic_order": "none"}, "notes_on_the_results": {"notes": ["VASP then ran DD-RSH-CAM on three of the defect's structures and on the perfect cell, with the atoms held. Those are the states that were stable in r²SCAN or might become so, and the hybrid hasn't tested any other charge. The valence-band top is the perfect cell's highest level, moved by r²SCAN's step from its k-point to the true top, and the gap of 4.5 eV is DD-RSH-CAM's by our DFT code. DD-RSH-CAM's share of exact exchange falls from 100% at short range to 30% at long range, which is the inverse of the crystal's electronic permittivity, and is half way between at 0.4 Å.", "A charge of −1 isn't counted, since its last carriers may belong to the host, and stay near the defect only in so small a cell. But it may be a real state of the defect.", "As the Fermi level rises through the gap, the defect's charge seems to go from 0 to −1. (0/−1) isn't settled, and came out 3.82 eV above the valence-band top and 0.66 eV below the conduction-band bottom. No positive state was found to be stable in the gap.", "Counting from the valence-band top, the study from r²SCAN+rVV10's energies, in HSE06's gap of 3.2 eV, has no level in the gap.", "At a charge of 0, its 2 nearest N (at first 1.61 Å away) move by up to 0.7 Å outwards and 0.1 Å inwards. At a charge of −1, with one unpaired electron and 72% of the atoms' spin on three C and two N, one C atom nearby moves 1.0 Å, and then has 1 N at 1.17 Å and 1 C at 1.39 Å, while one other C atom moves 0.8 Å.", "At a charge of 0, DD-RSH-CAM leaves a force of 2.6 eV/Å, net of any in the perfect cell, on an atom, so that state might gain up to some tenths of an eV by relaxing."]}, "run_times": {"this_property": ["Our DFT code, r²SCAN DFPT permittivity and Born charges with their ground state (26 atoms, 48 k-points, further k-points of its own for the field's response): 22 s on 16 vCPUs (Intel Xeon).", "Our DFT code, RPA@r²SCAN dielectric matrix at one q-point with its ground state (26 atoms, 2 k-points, 1,365 empty bands, 150 eV screening cutoff): 44 s on 16 vCPUs (Intel Xeon).", "Our DFT code, DD-RSH-CAM single point (26 atoms, 36 k-points): 3.6 min on 16 vCPUs (Intel Xeon).", "Our DFT code, DD-RSH-CAM's screened stand-in single point with band energies (26 atoms, 36 k-points, bands at 3 k-points): 3.4 min on 16 vCPUs (Intel Xeon).", "Our DFT code, r²SCAN single point, 2 runs (26 atoms): 5 s (36 k-points) and 12 s (120 k-points) on 16 vCPUs (AMD EPYC).", "Our DFT code, r²SCAN single point with band energies, 4 runs (26 atoms): from 7 s (36 k-points, bands at 44 k-points) to 12 s (36 k-points, bands at 145 k-points) on 16 vCPUs, summing to 36 s.", "Our DFT code, HSE06 single point with band energies (26 atoms, 36 k-points, bands at 3 k-points): 2.4 min on 16 vCPUs (Intel Xeon).", "Our DFT code, r²SCAN DFPT Γ-point phonons, permittivity and Born charges with their ground state (26 atoms, 48 k-points, further k-points of its own for the field's response): 69 s on 16 vCPUs (Intel Xeon).", "pydefect, finite-size charge corrections, 17 runs: 2 to 3 s each on 4 vCPUs (AMD EPYC), summing to 39 s.", "Its runs, timed or not, include those on the perfect crystal, and the semilocal search for the defect's structures."]}}